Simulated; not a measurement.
{"formula": "Cu3Cr4(PO4)6", "space_group": "P-1", "property": "orbital make-up of the electronic states", "method": {"name": "r²SCAN+U (U = 3 eV on Cu and 1 eV on Cr), with Löwdin's projections of the states", "program": "our DFT code", "known_error": "In our tests on eleven compounds of Cr to Ni, VASP's U, which acts on other orbitals than our DFT code's, gave the d states 1 to 9 points more of the valence edge, in one made the lowest empty state another band's, and moved the d states' centre up by up to 0.4 eV and the anion's p down by up to 0.6 in the five where those were compared, while another choice of orbitals often changes a share by 10 to 60% of itself."}, "notes": ["Our DFT code projects the states on free atoms' orbitals, made orthogonal by Löwdin's method, and our own script averages over energy, so counts and shares are approximate.", "A shell's centre is the mean energy of the middle 80% of its filled states, over all its element's atoms, and its marks are the means around their 10% and 90% points. Its count includes its share of the bonds, so a formally empty shell has one too.", "What a shell has below the lowest energy that is counted, as in the 2s bands of N, O and F, is left out, so its count can be short.", "Energies are from the valence-band top, and states are counted down to −12 eV. A shell may have gaps between its marks, so its centre is a mean and needn't be a level. Weight in a distant band can pull a mark far out, and the centre too.", "The U lowers the filled states of the shell that it acts on and raises the empty ones, so these figures depend on its size.", "The shares of the highest filled and the lowest empty state are means over any states that are degenerate with them. Those within 0.3 eV can differ, since a flatter band nearby can outweigh that state.", "The rest of the states lies in shells that aren't named, such as most elements' outer s, or in no orbital, as between the atoms. Most metals' empty p shells aren't projected on, so their neighbours' counts and shares take in part of that weight.", "The remaining notes are on the crystal's structure and ground state.", "In our tests on ten oxides and oxychlorides of divalent Cu, the gap in r²SCAN with a U missed measured ones by 0.4 eV on average, and was from 1.0 too narrow to 0.4 too wide.", "r²SCAN+U can choose the wrong magnetic order, or give one to a crystal that really has none."], "caution": "The crystal's structure or ground state is in some doubt; see the notes after the results.", "values": {"filled_shells": {"Cu 3d": {"electrons_per_atom": 9.2, "centre_eV": -3.96, "lower_mark_eV": -6.1, "upper_mark_eV": -2.0}, "Cr 3d": {"electrons_per_atom": 4.0, "centre_eV": -2.5, "lower_mark_eV": -6.4, "upper_mark_eV": -0.3}, "P 3p": {"electrons_per_atom": 1.0, "centre_eV": -6.05, "lower_mark_eV": -7.5, "upper_mark_eV": -2.6}, "O 2p": {"electrons_per_atom": 5.1, "centre_eV": -3.86, "lower_mark_eV": -7.5, "upper_mark_eV": -1.1}}, "shares_within_0.3_eV_of_the_valence_band_top_percent": {"O 2p": 56, "Cr 3d": 38, "Cu 3d": 2, "P 3p": 1, "the rest": 3}, "shares_within_0.3_eV_of_the_conduction_band_bottom_percent": {"Cu 3d": 73, "O 2p": 20, "Cr 3d": 1, "P 3p": 1, "the rest": 6}, "shares_of_the_highest_filled_state_percent": {"O 2p": 57, "Cr 3d": 39, "P 3p": 1, "Cu 3d": 1, "the rest": 3}, "shares_of_the_lowest_empty_state_percent": {"Cu 3d": 73, "O 2p": 18, "Cr 3d": 1, "P 3p": 1, "the rest": 6}}, "structure": {"cell": {"a": 6.232, "b": 7.829, "c": 9.293, "alpha": 106.51, "beta": 107.29, "gamma": 100.75}, "sites": [["Cu", "1a", 0, 0, 0], ["Cu", "2i", 0.2847, 0.8156, 0.2973], ["Cr", "2i", 0.0479, 0.7106, 0.5207], ["Cr", "2i", 0.3813, 0.4582, 0.1089], ["P", "2i", 0.0967, 0.6039, 0.8366], ["P", "2i", 0.2244, 0.1452, 0.7642], ["P", "2i", 0.3988, 0.2373, 0.3691], ["O", "2i", 0.0096, 0.1877, 0.6571], ["O", "2i", 0.0771, 0.5532, 0.6577], ["O", "2i", 0.117, 0.5256, 0.1568], ["O", "2i", 0.1233, 0.8044, 0.919], ["O", "2i", 0.2047, 0.9428, 0.6986], ["O", "2i", 0.2238, 0.2019, 0.9384], ["O", "2i", 0.2494, 0.291, 0.4662], ["O", "2i", 0.2852, 0.0353, 0.244], ["O", "2i", 0.3163, 0.5485, 0.9216], ["O", "2i", 0.3608, 0.7414, 0.5021], ["O", "2i", 0.4425, 0.364, 0.2776], ["O", "2i", 0.4557, 0.2623, 0.7632]], "relaxed_in": "r²SCAN+U (U = 3 eV on Cu and 1 eV on Cr)", "starting_structure": "a calculated one from the Open Quantum Materials Database"}, "ground_state": {"method": "r²SCAN+U", "program": "our DFT code", "energy_above_hull_meV_per_atom": 2, "magnetic_order": "antiferromagnetic"}, "notes_on_the_results": {"notes": ["The remaining notes are on the crystal's structure and ground state.", "The electrons with a U may settle in several states, and this is the lowest that a search found in this cell."]}, "run_times": {"this_property": ["Our DFT code, r²SCAN+U single point with density of states (74 atoms, 3×3×3 k-mesh, 294-point k-mesh for the density of states, spin-polarised): 22 min on 16 vCPUs (AMD EPYC)."]}}